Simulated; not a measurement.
{"formula": "CaRh3As2", "space_group": "C2/m", "property": "Bader charges", "method": {"name": "r²SCAN, with Bader's analysis of the density", "program": "our DFT code", "known_error": "In our tests on over 100 crystals, our DFT code's and VASP's mean charges of an element differed by 0.01 e in the median, and by about 0.3 e at most, in perchlorates, where our DFT code's match a calculation with all the electrons."}, "notes": ["Sites are numbered by element in the order of the structure's list, and are given only where an element's atoms differ by 0.05 e or more.", "A Bader charge is not an oxidation state: in a salt it's usually smaller, and in an alloy it also counts how the atoms share the space.", "Our own script averages the atoms' charges, and gives any maximum of the density on a bond between two like atoms of a non-metal or metalloid to those atoms.", "Electrons between the atoms, as in an electride, count as an atom's unless the density has a maximum there."], "structure": {"cell": {"a": 16.21, "b": 3.97, "c": 9.859, "beta": 107.42}, "sites": [["Ca", "2a", 0, 0, 0], ["Ca", "4i", 0.1596, 0, 0.7002], ["Rh", "2d", 0, 0.5, 0.5], ["Rh", "4i", 0.0381, 0, 0.3228], ["Rh", "4i", 0.2171, 0, 0.3963], ["Rh", "4i", 0.319, 0, 0.0384], ["Rh", "4i", 0.3751, 0, 0.7913], ["As", "4i", 0.194, 0, 0.1303], ["As", "4i", 0.362, 0, 0.5437], ["As", "4i", 0.4595, 0, 0.218]], "relaxed_in": "r²SCAN", "starting_structure": "a calculated one from the Alexandria database"}, "values": {"mean_charges_e": {"Ca": 1.42, "Rh": -0.32, "As": -0.22}, "charges_of_unlike_sites_e": {"Rh1": -0.29, "Rh2": -0.29, "Rh3": -0.29, "Rh4": -0.37, "Rh5": -0.35, "As1": -0.26, "As2": -0.1, "As3": -0.32}, "mean_basin_volumes_Å3": {"Ca": 12.8, "Rh": 17.7, "As": 17.5}}, "ground_state": {"method": "r²SCAN", "program": "our DFT code", "energy_above_hull_meV_per_atom": 21, "magnetic_order": "none"}, "run_times": {"this_property": ["Our DFT code, r²SCAN single point with Bader charges (18 atoms, 375 k-points): 38 s on 16 vCPUs (AMD EPYC)."]}}